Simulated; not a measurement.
{"series": "Selective deposition: H₂ [hydrogen] on what each precursor leaves on amorphous WO₃ with 4.1 OH per nm² (a model of tungsten's native oxide)", "what_changes": "the precursor", "about": "These values are gathered from the members' own records, and the series may have further members that aren't given here. A pair of members is compared in the methods that have both. The methods disagree on it if two put it in opposite orders, each by more than any stated margin, and it's otherwise too close to tell if one is within that margin. Signs are counted likewise. A percentage is null where the mean size is within the margin. Agreement between methods doesn't show that they're right.", "quantities": [{"quantity": "the whole molecule's adsorption energy, in eV", "methods_and_checks": ["Plane-wave PAW DFT on slabs in the DFT code. Learned potentials proposed the structures, r²SCAN+rVV10 converged them, and any other method is a single point on those. Energies have no zero-point terms. The fastest of the searched reactions is taken for each member, by transition-state theory at 250 °C and 10 Pa, so its sort can change along the series. No rate can exceed the gas's collisions with a site. A star marks what is bound to the surface, and an amorphous face is one small patch, whose sites may not be typical. A product can fall back until its by-product leaves, or until a further step uses it up, which is assumed to take a second. An H atom that splits off an arriving molecule on a metal is assumed not to return. This method's transition states missed our check against measurements: r²SCAN+rVV10 put 18 of 19, mostly of small molecules on silicon and metals, lower against the gas than experiments do, and was off by 0.38 eV on average (76% of their mean size, or 3.7 decades in a rate at 250 °C), and rev-vdW-DF2 by 0.30 eV (59%). A second check judged r²SCAN+rVV10's mean errors by pass marks that we fixed beforehand. Its measurements are mostly of small molecules, and its desorptions mostly of weakly bound ones, near 200 K. The 55 free-energy barriers to desorption from metals were 22% off, mostly too high, which passes, but is no better than guessing one value for all (rev-vdW-DF2 was 30% off, mostly too low, and misses). Without Au and Ag r²SCAN+rVV10's error is 32%, which would miss. The 31 on bare oxides and graphite were 18% off, which passes (rev-vdW-DF2 was 29% off, and misses). The 20 prefactors of desorption were 1.5 decades off, mostly too high, which only just passes, but is no better than guessing one value for all. The 16 free-energy barriers to a first reaction on metals were 26% off, mostly too low, which misses (rev-vdW-DF2 was 26% off, mostly too low, and misses). The 14 free-energy barriers to a layer's decomposition on metals were 51% off, mostly too high, which misses, and is no better than guessing one value for all (rev-vdW-DF2 was 50% off, and misses). The worst was four times too high, in a perfect layer that left its fragments no free site, and 3 more layers gave no value. The 10 chances that a precursor reacts at a collision were 4.2 decades off, too high in 8, which misses, and is no better than guessing one value for all (rev-vdW-DF2 was 4.0 decades off, too high in 8, and misses). About half of those references are our estimates from the dose that saturates a face, whereas the calculation is for its best site. The 12 chances that H₂ or CH₄ reacts at a collision with a metal were 1.6 decades off, too high in 12, which passes (rev-vdW-DF2 was 1.0 decades off, too high in 10, and passes). The 43 full layers' densities were 27% off, which misses. On metals the outcome was right for 42 of 43 molecules that react on heating, and 18 of 27 that leave whole, which misses. Another 5 of its slowest cases hadn't ended. No rate was checked for a precursor of Mo, Ru or Hf, on a native oxide, or for any precursor on a layer. These are calculated steps on ideal slabs, and no forecast of whether or where a film grows, even where the methods agree. A rule that we built on such steps called 22 of 50 published cases of selective deposition rightly (44%), where always saying “no selectivity” gets 25."], "members": [{"member": "Mo(CO)₆ [hexacarbonylmolybdenum]", "note": "D3's coefficients for W switch near these structures, by a step of about 0.13 eV for each such atom, so HSE06-D3(BJ)'s values are less sure. The fragment is taken as given. By r²SCAN+rVV10 at 250 °C and 10 Pa it forms at 10^-6.2 s⁻¹ for each site. That first reaction has doubts of its own.", "r²SCAN+rVV10": -0.11, "rev-vdW-DF2": -0.12, "optB88-vdW": -0.16, "HSE06-D3(BJ)": -0.14}, {"member": "Mo(C₆H₆)₂ [bis(benzene)molybdenum]", "note": "D3's coefficients for W switch near these structures, by a step of about 0.13 eV for each such atom, so HSE06-D3(BJ)'s values are less sure. The fragment is taken as given. By r²SCAN+rVV10 at 250 °C and 10 Pa it forms at 10^0.4 s⁻¹ for each site. That first reaction has doubts of its own.", "r²SCAN+rVV10": -0.1, "rev-vdW-DF2": -0.1, "optB88-vdW": -0.12, "HSE06-D3(BJ)": -0.1}, {"member": "Mo(NMe₂)₄ [tetrakis(dimethylamido)molybdenum]", "note": "D3's coefficients for W switch near these structures, by a step of about 0.11 eV for each such atom, so HSE06-D3(BJ)'s values are less sure. The fragment is taken as given. By r²SCAN+rVV10 at 250 °C and 10 Pa it forms at 10^4.1 s⁻¹ for each site. That first reaction has doubts of its own.", "r²SCAN+rVV10": -0.09, "rev-vdW-DF2": -0.07, "optB88-vdW": -0.1, "HSE06-D3(BJ)": -0.1}, {"member": "Mo(NtBu)₂(NMe₂)₂ [bis(tert-butylimido)bis(dimethylamido)molybdenum]", "note": "D3's coefficients for W switch near these structures, by a step of about 0.13 eV for each such atom, so HSE06-D3(BJ)'s values are less sure. The fragment is taken as given. By r²SCAN+rVV10 at 250 °C and 10 Pa it forms at 10^4.1 s⁻¹ for each site. That first reaction has doubts of its own.", "r²SCAN+rVV10": -0.11, "rev-vdW-DF2": -0.1, "optB88-vdW": -0.14, "HSE06-D3(BJ)": -0.07}, {"member": "Mo(cht)(CO)₃ [tricarbonyl(cycloheptatriene)molybdenum]", "note": "D3's coefficients for W switch near these structures, by a step of about 0.13 eV for each such atom, so HSE06-D3(BJ)'s values are less sure. The fragment is taken as given. By r²SCAN+rVV10 at 250 °C and 10 Pa it forms at 10^-1.9 s⁻¹ for each site, and falls back at 10^0.8 s⁻¹. That first reaction has doubts of its own.", "r²SCAN+rVV10": -0.06, "rev-vdW-DF2": -0.06, "optB88-vdW": -0.09, "HSE06-D3(BJ)": -0.08}, {"member": "MoCl₅ [molybdenum pentachloride]", "note": "D3's coefficients for W switch near these structures, by a step of about 0.13 eV for each such atom, so HSE06-D3(BJ)'s values are less sure. The fragment is taken as given. By r²SCAN+rVV10 at 250 °C and 10 Pa it forms at 10^0.6 s⁻¹ for each site. That first reaction has doubts of its own.", "r²SCAN+rVV10": -0.03, "rev-vdW-DF2": -0.03, "optB88-vdW": -0.04, "HSE06-D3(BJ)": -0.05}, {"member": "MoCp₂H₂ [bis(cyclopentadienyl)dihydridomolybdenum]", "note": "The bound molecule has a bond far longer than in the gas (H–H, by 31%), so it's only loosely called whole. D3's coefficients for W switch near these structures, by a step of about 0.13 eV for each such atom, so HSE06-D3(BJ)'s values are less sure. The fragment is taken as given. By r²SCAN+rVV10 at 250 °C and 10 Pa it forms at 10^-1.2 s⁻¹ for each site.", "r²SCAN+rVV10": -0.52, "optB88-vdW": -0.37, "HSE06-D3(BJ)": -0.59}, {"member": "MoF₆ [molybdenum hexafluoride]", "note": "D3's coefficients for W switch near these structures, by a step of about 0.11 eV for each such atom, so HSE06-D3(BJ)'s values are less sure. The fragment is taken as given. By r²SCAN+rVV10 at 250 °C and 10 Pa it forms at 10^-2.3 s⁻¹ for each site. That first reaction has doubts of its own.", "r²SCAN+rVV10": -0.07, "rev-vdW-DF2": -0.06, "optB88-vdW": -0.08, "HSE06-D3(BJ)": -0.09, "ωB97M-V": -0.07}, {"member": "MoOCl₄ [tetrachlorooxomolybdenum]", "note": "D3's coefficients for W switch near these structures, by a step of about 0.12 eV for each such atom, so HSE06-D3(BJ)'s values are less sure. The fragment is taken as given. By r²SCAN+rVV10 at 250 °C and 10 Pa it forms at 10^0.8 s⁻¹ for each site. That first reaction has doubts of its own.", "r²SCAN+rVV10": -0.11, "rev-vdW-DF2": -0.11, "optB88-vdW": -0.15, "HSE06-D3(BJ)": -0.14, "ωB97M-V": -0.12}, {"member": "MoOF₄ [tetrafluorooxomolybdenum]", "note": "D3's coefficients for W switch near these structures, by a step of about 0.12 eV for each such atom, so HSE06-D3(BJ)'s values are less sure. The fragment is taken as given. By r²SCAN+rVV10 at 250 °C and 10 Pa it forms at 10^2.7 s⁻¹ for each site. That first reaction has doubts of its own.", "r²SCAN+rVV10": -0.12, "rev-vdW-DF2": -0.17, "optB88-vdW": -0.18, "HSE06-D3(BJ)": -0.03, "ωB97M-V": -0.02}, {"member": "MoO₂(acac)₂ [bis(acetylacetonato)dioxomolybdenum]", "note": "D3's coefficients for W switch near these structures, by a step of about 0.13 eV for each such atom, so HSE06-D3(BJ)'s values are less sure. The fragment is taken as given. By r²SCAN+rVV10 at 250 °C and 10 Pa it forms at 10^1.6 s⁻¹ for each site, and falls back at 10^-1.2 s⁻¹. That first reaction has doubts of its own.", "r²SCAN+rVV10": -0.07, "rev-vdW-DF2": -0.08, "optB88-vdW": -0.11, "HSE06-D3(BJ)": -0.09, "ωB97M-V": -0.08}, {"member": "MoO₂Br₂ [dibromodioxomolybdenum]", "note": "D3's coefficients for W switch near these structures, by a step of about 0.12 eV for each such atom, so HSE06-D3(BJ)'s values are less sure. The fragment is taken as given. By r²SCAN+rVV10 at 250 °C and 10 Pa it forms at 10^0.5 s⁻¹ for each site.", "r²SCAN+rVV10": -0.1, "rev-vdW-DF2": -0.11, "optB88-vdW": -0.14, "HSE06-D3(BJ)": -0.15, "ωB97M-V": -0.12}, {"member": "MoO₂Cl₂ [dichlorodioxomolybdenum]", "note": "D3's coefficients for W switch near these structures, by a step of about 0.12 eV for each such atom, so HSE06-D3(BJ)'s values are less sure. The fragment is taken as given. By r²SCAN+rVV10 at 250 °C and 10 Pa it forms at 10^1.9 s⁻¹ for each site. That first reaction has doubts of its own.", "r²SCAN+rVV10": -0.03, "rev-vdW-DF2": -0.03, "optB88-vdW": -0.05, "HSE06-D3(BJ)": -0.05}, {"member": "Ru(EtCp)(NC₄H₄) [(ethylcyclopentadienyl)(pyrrolyl)ruthenium]", "note": "The face has rearranged under the bound molecule, in that 1 of its Ru–O bonds parted. The binding includes that, and no barrier to it was searched for. D3's coefficients for W switch near these structures, by a step of about 0.12 eV for each such atom, so HSE06-D3(BJ)'s values are less sure. The fragment is taken as given. By r²SCAN+rVV10 at 250 °C and 10 Pa it forms at 10^4.1 s⁻¹ for each site.", "r²SCAN+rVV10": -0.46, "rev-vdW-DF2": -0.42, "HSE06-D3(BJ)": -0.61}, {"member": "Ru(EtCp)(dmpd) [(2,4-dimethylpentadienyl)(ethylcyclopentadienyl)ruthenium]", "note": "D3's coefficients for W switch near these structures, by a step of about 0.12 eV for each such atom, so HSE06-D3(BJ)'s values are less sure. The fragment is taken as given. By r²SCAN+rVV10 at 250 °C and 10 Pa it forms at 10^3.3 s⁻¹ for each site. That first reaction has doubts of its own.", "r²SCAN+rVV10": -0.49, "rev-vdW-DF2": -0.37, "optB88-vdW": -0.36, "HSE06-D3(BJ)": -0.53}, {"member": "Ru(PhEt)(Et-chd) [(1-ethyl-1,4-cyclohexadiene)(ethylbenzene)ruthenium]", "note": "D3's coefficients for W switch near these structures, by a step of about 0.13 eV for each such atom, so HSE06-D3(BJ)'s values are less sure. The fragment is taken as given, and may form too slowly, or last too briefly, to matter.", "r²SCAN+rVV10": -0.1, "rev-vdW-DF2": -0.11, "optB88-vdW": -0.14, "HSE06-D3(BJ)": -0.12}, {"member": "Ru(acac)₂(CO)₂ [bis(acetylacetonato)dicarbonylruthenium]", "note": "D3's coefficients for W switch near these structures, by a step of about 0.13 eV for each such atom, so HSE06-D3(BJ)'s values are less sure. The fragment is taken as given. By r²SCAN+rVV10 at 250 °C and 10 Pa it forms at 10^-0.5 s⁻¹ for each site. That first reaction has doubts of its own.", "r²SCAN+rVV10": -0.09, "rev-vdW-DF2": -0.08, "optB88-vdW": -0.11, "HSE06-D3(BJ)": -0.2, "ωB97M-V": -0.11}, {"member": "Ru(acac)₃ [tris(acetylacetonato)ruthenium]", "note": "D3's coefficients for W switch near these structures, by a step of about 0.13 eV for each such atom, so HSE06-D3(BJ)'s values are less sure. The fragment is taken as given. By r²SCAN+rVV10 at 250 °C and 10 Pa it forms at 10^2.6 s⁻¹ for each site. That first reaction has doubts of its own.", "r²SCAN+rVV10": -0.1, "rev-vdW-DF2": -0.08, "optB88-vdW": -0.12, "HSE06-D3(BJ)": -0.1}, {"member": "Ru(chd)(CO)₃ [tricarbonyl(1,3-cyclohexadiene)ruthenium]", "note": "D3's coefficients for W switch near these structures, by a step of about 0.12 eV for each such atom, so HSE06-D3(BJ)'s values are less sure. The fragment is taken as given. By r²SCAN+rVV10 at 250 °C and 10 Pa it forms at 10^-2.2 s⁻¹ for each site, and falls back at 10^5.6 s⁻¹. That first reaction has doubts of its own.", "r²SCAN+rVV10": -0.1, "rev-vdW-DF2": -0.11, "optB88-vdW": -0.15, "HSE06-D3(BJ)": -0.13, "ωB97M-V": -0.12}, {"member": "Ru(cymene)(chd) [(1,3-cyclohexadiene)(p-cymene)ruthenium]", "note": "D3's coefficients for W switch near these structures, by a step of about 0.11 eV for each such atom, so HSE06-D3(BJ)'s values are less sure. The fragment is taken as given. By r²SCAN+rVV10 at 250 °C and 10 Pa it forms at 10^-8.0 s⁻¹ for each site, and falls back at 10^-3.5 s⁻¹. That first reaction has doubts of its own.", "r²SCAN+rVV10": -0.06, "rev-vdW-DF2": -0.07, "optB88-vdW": -0.1, "HSE06-D3(BJ)": -0.09, "ωB97M-V": -0.07}, {"member": "Ru(dmbd)(CO)₃ [tricarbonyl(2,3-dimethylbutadiene)ruthenium]", "note": "D3's coefficients for W switch near these structures, by a step of about 0.12 eV for each such atom, so HSE06-D3(BJ)'s values are less sure. The fragment is taken as given. By r²SCAN+rVV10 at 250 °C and 10 Pa it forms at 10^-0.5 s⁻¹ for each site, and falls back at 10^6.4 s⁻¹.", "r²SCAN+rVV10": -0.11, "rev-vdW-DF2": -0.12, "optB88-vdW": -0.16, "HSE06-D3(BJ)": -0.15, "ωB97M-V": -0.11}, {"member": "Ru(dmpd)₂ [bis(2,4-dimethylpentadienyl)ruthenium]", "note": "D3's coefficients for W switch near these structures, by a step of about 0.12 eV for each such atom, so HSE06-D3(BJ)'s values are less sure. The fragment is taken as given. By r²SCAN+rVV10 at 250 °C and 10 Pa it forms at 10^4.1 s⁻¹ for each site. That first reaction has doubts of its own.", "r²SCAN+rVV10": -0.55, "rev-vdW-DF2": -0.45, "optB88-vdW": -0.41, "HSE06-D3(BJ)": -0.59}, {"member": "Ru(tmm)(CO)₃ [tricarbonyl(trimethylenemethane)ruthenium]", "note": "D3's coefficients for W switch near these structures, by a step of about 0.13 eV for each such atom, so HSE06-D3(BJ)'s values are less sure. The fragment is taken as given. By r²SCAN+rVV10 at 250 °C and 10 Pa it forms at 10^-2.6 s⁻¹ for each site, and falls back at 10^-0.7 s⁻¹.", "r²SCAN+rVV10": -0.07, "rev-vdW-DF2": -0.07, "optB88-vdW": -0.1, "HSE06-D3(BJ)": -0.11, "ωB97M-V": -0.09}, {"member": "RuCpEt(CO)₂ [dicarbonyl(cyclopentadienyl)(ethyl)ruthenium]", "note": "D3's coefficients for W switch near these structures, by a step of about 0.13 eV for each such atom, so HSE06-D3(BJ)'s values are less sure. The fragment is taken as given. By r²SCAN+rVV10 at 250 °C and 10 Pa it forms at 10^-0.2 s⁻¹ for each site. That first reaction has doubts of its own.", "r²SCAN+rVV10": -0.1, "rev-vdW-DF2": -0.09, "optB88-vdW": -0.12, "HSE06-D3(BJ)": -0.12, "ωB97M-V": -0.11}, {"member": "RuCp₂ [bis(cyclopentadienyl)ruthenium]", "note": "D3's coefficients for W switch near these structures, by a step of about 0.13 eV for each such atom, so HSE06-D3(BJ)'s values are less sure. The fragment is taken as given. By r²SCAN+rVV10 at 250 °C and 10 Pa it forms at 10^-1.5 s⁻¹ for each site. That first reaction has doubts of its own.", "r²SCAN+rVV10": -0.08, "rev-vdW-DF2": -0.08, "optB88-vdW": -0.11, "HSE06-D3(BJ)": -0.1}]}, {"quantity": "the energy of the fastest reaction's top, from the reactants, in eV"}, {"quantity": "the fastest reaction's barrier from the bound molecule, in eV"}, {"quantity": "the fastest reaction's effective free-energy barrier G at 250 °C and 10 Pa, in eV, such that its rate for a site is (kT/h) exp(−G/kT)"}]}